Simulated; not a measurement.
{"formula": "Hf2VPtN", "space_group": "P4/mmm", "property": "optical response and colour of a metal", "method": {"name": "r²SCAN", "program": "dft", "known_error": "In our tests on 21 metals, its reflectance near 633 nm missed the measured one by 4 percentage points in the median, but by 19 to 28 in copper, TiN and AuAl₂, and in an earlier test by 38 in VN."}, "notes": ["The spectrum is that of independent particles, without local fields or spin–orbit coupling. The free electrons' damping isn't calculated, but taken as 0.1 eV. The transitions between bands are smeared by 0.1 eV, and their lifetimes, which would smooth peaks and dips, are left out.", "A reflectance is a flat surface's at normal incidence, and the colour is that of its mirror reflection in daylight. They and ε are means over polarisations. The film is free-standing and has that mean ε, and the sunlight is AM1.5G. The sphere is far smaller than the wavelength, and a value for a range is a mean over photon energy. The dip is the lowest clear local minimum from 390 to 750 nm, and its place is only rough.", "These are the figures of the magnetic order that is given, and can change much with that order. The plasma energy and colour can be far off if the moments are false.", "The lowest plasmon is taken as the first energy at which ε₁ rises through zero with an ε₂ under 2, or under 5 if that zero is sharp. The strongest peak of energy loss can lie far higher. Over 8 eV ε₁ often grazes zero, so the plasmon can be many eV wide, and another zero could have counted. Its energy hasn't been tested against measurement.", "The remaining notes are on the crystal's structure and ground state.", "r²SCAN can give a metal moments that are too large, or that the real one lacks, and can choose the wrong order."], "caution": "The crystal's structure or ground state is in some doubt; see the notes after the results.", "values": {"unscreened_plasma_energy_of_free_electrons_eV": 3.06, "least_unscreened_plasma_energy_over_polarisations_eV": 1.21, "polarisation_of_plasmon_and_onset": "across c", "lowest_plasmon_eV": 10.72, "interband_onset_eV": null, "reflectance_percent": {"450 nm": 51, "550 nm": 47, "633 nm": 50, "650 nm": 50}, "permittivity_at_633_nm": {"ε1": 6.6, "ε2": 20}, "dip_in_reflectance": {"wavelength_nm": 550, "reflectance_percent": 47}, "interband_ε2": {"0.5 eV": 46, "0.75 eV": 30, "1 eV": 26, "1.25 eV": 21, "1.5 eV": 20, "2 eV": 20, "3 eV": 15, "5 eV": 9.1}, "colour_CIELAB": {"L*": 75, "a*": 2, "b*": -2, "C*": 3}, "sunlight_absorbed_by_an_opaque_piece_percent": 49, "daylight_through_a_10_nm_film_percent": 24, "width_of_hyperbolic_range_eV": 0.09, "absorption_of_a_small_sphere_in_water_um2_per_um3": {"400 to 700 nm": 13, "700 to 1350 nm": 4.8}, "mean_interband_ε2_from_800_to_2500_nm": 27}, "structure": {"cell": {"a": 4.391, "c": 3.937}, "sites": [["Hf", "2e", 0, 0.5, 0.5], ["V", "1a", 0, 0, 0], ["Pt", "1c", 0.5, 0.5, 0], ["N", "1b", 0, 0, 0.5]], "relaxed_in": "r²SCAN", "starting_structure": "a calculated one from the Alexandria database"}, "ground_state": {"method": "r²SCAN", "program": "dft", "energy_above_hull_meV_per_atom": 53, "magnetic_order": "antiferromagnetic"}, "notes_on_the_results": {"notes": ["The free electrons' plasma energy is 3.06 eV (3.6 across c and 1.2 along c). The plasmon is given for light polarised across c, where the crystal conducts best. That polarisation's ε₁ first rises through zero at 0.84 eV, but with an ε₂ of 15 that is too damped to count as a plasmon. The lowest zero that is sharp, or has little loss, is the plasmon at 10.72 eV.", "Up to 8 eV, the mean ε₂ of the transitions between bands has local peaks of 46 at 0.6 eV and 11 at 5.8 eV. For light polarised across c, the ε₂ of the transitions between bands is already over 1 at 0.3 eV, the lowest energy that is looked at, so no onset is given. A clear window, in which it stays under 1 just above the plasmon, is looked for only where the plasmon lies under 5 eV.", "At 633 nm, depending on the polarisation, it reflects 49% across c and 52% along c, a contrast of 3 points.", "Between 0.5 and 5 eV, a small sphere of it in water absorbs with its most prominent peak at 4.36 eV, where its cross-section for each volume is 44 μm² per μm³ and ε is −0.02 + 7.5i for the polarisation that absorbs most. The sphere's plasmon needs ε₁ near −3.5 and a small ε₂.", "From 0.3 eV, the lowest energy that is looked at, to 0.39 eV the crystal is hyperbolic: ε₁ is negative for one polarisation and positive for another, and in both larger in size than ε₂. The loss matters least at 0.30 eV, where ε is −93 + 61i across c and 86 + 22i along c. Its upper end is set by the negative ε₁, and just beyond it ε is −43 + 44i across c.", "The remaining notes are on the crystal's structure and ground state.", "The ground state's bands, in r²SCAN, touch or overlap only slightly, and that functional can close a real gap."]}, "run_times": {"this_property": ["r²SCAN single point with independent-particle optics (10 atoms, 576 k-points, 176 bands, k·p interpolation between the k-points, spin-polarised): 7.0 min on 4 vCPUs (Intel Xeon)."]}}